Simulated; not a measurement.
{"formula": "YF3", "space_group": "Pnma", "property": "point defect", "of": {"defect": "Ti on Y's site"}, "method": {"name": "r²SCAN supercell at one k-point, searched from several starting structures in PBEsol, relaxed in VASP, given its energies by single points in our DFT code, corrected for its size, and set against HSE06's band edges", "program": "VASP 6.6.1 for the supercells' structures, with our DFT code for their energies, our DFT code for the band edges and the permittivity, and pydefect 0.10.1 for the correction", "known_error": "Twenty donors' levels were 0.15 eV from measured ones on average, but the seven deeper than 0.1 eV were 0.4 off and the worst 1.4; formation energies were 0.5 eV off for Schottky and Frenkel pairs, nearly all in halides, and a like calculation of neutral oxygen vacancies was 0.8 eV off. All those tests but the oxygen vacancies' had VASP's energies for the supercells, and not our DFT code's. The cells weren't relaxed again in our DFT code, which would usually change the energies only slightly. A capture's relaxation and emission peak are more sensitive to that."}, "notes": ["Charges from +1 to −3 were calculated, in a supercell of 96 atoms whose images lie 10.3 Å apart. There, at one mean-value k-point, away from Γ, VASP relaxed 38 defect structures with PBEsol, and then, with r²SCAN, the best at each charge that the defect held. A relaxation stops, often at its first step in the second functional, once it is predicted to gain under 4 meV more in the first or 8 meV in the second, and that gain is counted. One that runs out of steps may have up to 50 meV left. The size correction (after Kumagai and Oba) uses a static permittivity of 9.2 to 14.1 by axis.", "Where Ti has a partly filled d or f shell, its levels are less sure, since r²SCAN misplaces such a shell.", "The remaining notes are on the crystal's structure and ground state.", "The gap of a halide in r²SCAN is typically 25 to 35% too narrow, by our tests."], "caution": "Some of these results are doubtful; see the notes after them.", "structure": {"cell": {"a": 6.378, "b": 6.862, "c": 4.375}, "sites": [["Y", "4c", 0.1311, 0.25, 0.0621], ["F", "4c", 0.4775, 0.25, 0.912], ["F", "8d", 0.1653, 0.5632, 0.8798]], "relaxed_in": "r²SCAN", "starting_structure": "a measured one from the Crystallography Open Database"}, "values": {"host_band_gap_eV": 10.26, "stable_charges": [1, 0, -1, -3], "further_charges_may_be_stable": true, "transition_levels": [{"charges": "+1/0", "above_valence_band_eV": 4.72, "below_conduction_band_eV": 5.54}, {"charges": "0/-1", "above_valence_band_eV": 7.11, "below_conduction_band_eV": 3.15}, {"charges": "-1/-3", "above_valence_band_eV": 9.79, "below_conduction_band_eV": 0.47}], "formation_energy_with_fermi_level_at_valence_band_top_eV": {"+1": -3.79, "0": 0.92, "-1": 8.03, "-2": 17.82, "-3": 27.61}, "formation_energy_with_fermi_level_in_mid_gap_eV": 0.92, "growth_for_these_energies": {"favours_the_defect": "most", "chemical_potentials_from_elements_at_0_K_eV": {"Ti": -2.95, "Y": -6.29}, "in_equilibrium_with": ["solid TiF₃ from the Materials Project"]}, "unpaired_electrons": {"+1": 0, "0": 1, "-1": 2, "-3": 2}, "capture_of_a_carrier": {"charge_before": 1, "captures": "electron", "zero_phonon_line_eV": 5.54, "relaxation_energy_eV": 1.77, "mean_phonon_energy_meV": 56, "huang_rhys_factor": 31.7, "classical_barrier_to_nonradiative_capture_eV": 2.0, "emission_peak_if_radiative_eV": 3.77, "emission_width_at_300_K_eV": 0.83}}, "ground_state": {"method": "r²SCAN", "program": "our DFT code", "energy_above_hull_meV_per_atom": 0, "magnetic_order": "none"}, "notes_on_the_results": {"notes": ["Aligned by the mean electrostatic potential, HSE06's valence-band top lies 1.10 eV below r²SCAN's, and its conduction-band bottom 0.48 eV above r²SCAN's, whose gap is 8.68 eV with the supercell's settings. Unless it is said below, a deep level stays put while those edges move, so its depth changes by that edge's shift.", "The formation energies and levels are from single points in our DFT code with r²SCAN, at the same k-point, on the structures that VASP relaxed: the perfect cell's and the defect's at charges of +1, 0, −1, −2 and −3. The elements' energies are our DFT code's too, as the chemical potentials are. The structures, the spins, the orbitals that decide which states count and the relaxation that follows a capture are VASP's. So are r²SCAN's own gap and band edges above, and the energy by which the perfect crystal traps a carrier, which therefore compares only roughly with the energies here.", "With r²SCAN, VASP also ran the states that are stable or nearly so in a larger supercell, of 192 atoms whose images lie 13.7 Å apart, but not every run there finished and came to rest. So they all keep the first cell's energies.", "The level (−1/−3) takes more than one electron at once, but there the charge −2 lies 0.00 eV higher, so near that a negative U isn't shown.", "At a charge of +1, it has 8 F at 1.90 to 2.25 Å, where Y had 9 F at 2.29 to 2.50 Å. At a charge of 0, with one unpaired electron and 97% of the atoms' spin on one Ti, it has 8 F at 2.07 to 2.23 Å, where Y had 9 F at 2.29 to 2.50 Å. At a charge of −1, with two unpaired electrons and 98% of the atoms' spin on one Ti, it has 8 F at 2.14 to 2.57 Å, where Y had 9 F at 2.29 to 2.50 Å. At a charge of −3, with two unpaired electrons and 91% of the atoms' spin on one Ti, it has 5 F at 2.07 to 2.45 Å, where Y had 9 F at 2.29 to 2.50 Å, and lies 0.9 Å off the site, and 2 F atoms have moved 0.6 to 0.8 Å off their sites.", "At a charge of +1 the defect can capture an electron from the conduction-band bottom, which frees 5.54 eV. The atoms then move, by 3.2 amu^½ Å in mass-weighted distance, and give 1.77 eV to phonons, so the emission peaks at 3.77 eV. Of that relaxation, 0.55 eV is the correction for the cell's size, mostly for the ions' polarisation beyond it. The motion and its forces are only those within the cell. By the forces that set off that motion, the phonons' mean energy is 56 meV, and so the Huang–Rhys factor is 32. That makes the band 0.74 eV wide at half its height in the cold, and 0.83 eV at 300 K. The two states' parabolas cross 2.0 eV up, which is the classical barrier to capture without light. Any error in HSE06's gap passes into these energies. Stiff modes rule the phonons' mean energy, so the Huang–Rhys factor is a lower bound. The electron is taken from its band's edge, though by this method it first traps itself in this crystal, by 1.32 eV, which would lower the zero-phonon line by as much. In our tests in GaN, this method's emission peaks were 0.15 to 0.9 eV too low.", "F₂ is taken as no richer than at 1000 K and 1 bar, and all else is at 0 K. With the Fermi level less than 3.79 eV above the valence-band top, or less than 2.22 eV below the conduction-band bottom, its energy is below zero, so it would form until it had pushed the Fermi level back.", "The level (−1/−3) lies inside r²SCAN's own conduction band, and would leave the gap if it moved with that edge to HSE06's. By this method, the last electron at a charge of −3 is bound hardly more deeply, if at all, than one that traps itself in the perfect crystal, which gains 1.32 eV with its self-interaction avoided. So it may belong or pass to the host, and that charge may not be stable. Each charge's spin was chosen in PBEsol, at a k-point that splits degenerate levels, so a higher one may be the true one. Places off the site weren't searched at a charge of +1, and so small an ion may lie lower at one. Only the nearest neighbours are listed, so longer bonds may be left out. HSE06 often makes so wide a gap too narrow, by a few tenths of an eV or, in the widest, by over 2 eV, so levels may lie further from one edge or both than is given, and one just inside the true gap may be missed. The edges' error also passes into the formation energies of charged states, and of those with a shallow or localised carrier."]}, "run_times": {"this_property": ["Our DFT code, r²SCAN single point, 7 runs: from 8 s (96 atoms, 1 k-point) to 78 s (96 atoms, 1 k-point, spin-polarised, charged cell) on 4 vCPUs (Intel Xeon), summing to 5.5 min.", "Our DFT code, HSE06 single point with band energies (16 atoms, 45 k-points, bands at 8 k-points): 62 s on 16 vCPUs (AMD EPYC).", "Our DFT code, r²SCAN single point with band energies (16 atoms, 108 k-points, bands at 4 k-points): 7 s on 4 vCPUs (AMD EPYC).", "Our DFT code, r²SCAN DFPT Γ-point phonons, permittivity and Born charges with their ground state (16 atoms, 48 k-points, further k-points of its own for the field's response): 24 s on 16 vCPUs (AMD EPYC).", "pydefect, finite-size charge corrections, 42 runs: 2 to 3 s each on 4 vCPUs, summing to 99 s.", "Its runs, timed or not, include those on the perfect crystal, and any on an element, but not those behind its hull of competing phases."]}}